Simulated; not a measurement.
{"formula": "YMo2SbO9", "space_group": "C2/c", "property": "point defect", "of": {"defect": "N on O's site", "site": ["O", "8f", 0.1876, 0.4085, 0.9231]}, "method": {"name": "DD-RSH-CAM supercell at one k-point, with the atoms held where r²SCAN left them after a search in PBEsol, and corrected for its size", "program": "VASP 6.6.1, with our DFT code for the band gap and the permittivities, and pydefect 0.10.1 for the correction", "known_error": "Four deep acceptors' levels were 0.4 to 1.2 eV deeper than measured."}, "notes": ["VASP then ran DD-RSH-CAM on four of the defect's structures and on the perfect cell, with the atoms held. Those are the states that were stable in r²SCAN or might become so, and the hybrid hasn't tested any other charge. The valence-band top is the perfect cell's highest level, moved by r²SCAN's step from its k-point to the true top, and the gap of 5.5 eV is DD-RSH-CAM's by our DFT code. These values leave out spin–orbit coupling, which hardly changes the ground state's gap. DD-RSH-CAM's share of exact exchange falls from 100% at short range to 27% at long range, which is the inverse of the crystal's electronic permittivity, and is half way between at 0.4 Å. Where a band edge is made of d levels whose shell isn't full, DD-RSH-CAM's gap can be far too wide: by 1 to 3 eV in the monoxides from MnO to NiO (Liu et al., 2020, J. Phys.: Condens. Matter 32, 015502). In our tests it is 0.7 eV too wide in TiO₂, whose shell is empty, and in LiCoO₂, whose cobalt has no moment, it is 6.5 eV where HSE06 gives 4.2.", "Only the nearest neighbours are listed, so longer bonds may be left out.", "The remaining notes are on the crystal's structure and ground state.", "In a wide-gap oxide of Ti, V, Nb, Ta, Mo or W, the gap in r²SCAN is typically 0 to 15% below the measured edge of absorption, by our tests."], "caution": "Some of these results are doubtful; see the notes after them.", "structure": {"cell": {"a": 12.914, "b": 14.119, "c": 10.712, "beta": 123.86}, "sites": [["Y", "4e", 0, 0.1258, 0.25], ["Y", "4e", 0, 0.6714, 0.25], ["Mo", "8f", 0.1533, 0.1067, 0.0267], ["Mo", "8f", 0.2464, 0.1879, 0.6957], ["Sb", "8f", 0.135, 0.4822, 0.5343], ["O", "8f", 0.0182, 0.4416, 0.6011], ["O", "8f", 0.0806, 0.0147, 0.899], ["O", "8f", 0.0831, 0.2141, 0.9341], ["O", "8f", 0.1176, 0.263, 0.2729], ["O", "8f", 0.1343, 0.0883, 0.176], ["O", "8f", 0.1402, 0.1648, 0.5046], ["O", "8f", 0.1791, 0.269, 0.7549], ["O", "8f", 0.1876, 0.4085, 0.9231], ["O", "8f", 0.2133, 0.4232, 0.2013]], "relaxed_in": "r²SCAN", "starting_structure": "a calculated one from the Materials Project"}, "values": {"host_band_gap_eV": 5.46, "stable_charges": [1, 0, -1], "transition_levels": [{"charges": "+1/0", "above_valence_band_eV": 1.78, "below_conduction_band_eV": 3.68}, {"charges": "0/-1", "above_valence_band_eV": 2.3, "below_conduction_band_eV": 3.16}]}, "ground_state": {"method": "r²SCAN", "program": "our DFT code", "energy_above_hull_meV_per_atom": 0, "magnetic_order": "none"}, "notes_on_the_results": {"notes": ["Charges from +1 to −1 were calculated, in a supercell of 52 atoms whose images lie 9.6 Å apart. There, at one mean-value k-point, away from Γ, VASP relaxed eleven defect structures with PBEsol, and then, with r²SCAN, the best at each charge that the defect held. A relaxation stops, often at its first step in the second functional, once it is predicted to gain under 4 meV more in the first or 8 meV in the second, and that gain is counted. One that runs out of steps may have up to 50 meV left. The size correction (after Kumagai and Oba) uses a static permittivity of 9.2 to 13.6 by axis. Of three sites it is on the one that is lowest at a charge of −1, by 0.16 and 0.23 eV in PBEsol. Its other charges were started only there, and on another site its levels may differ. Of the nine sites that O has, only three were calculated.", "As the Fermi level rises through the gap, the defect's charge goes from +1 to 0, then −1. (+1/0) lies 1.78 eV above the valence-band top and 3.68 eV below the conduction-band bottom. (0/−1) lies 2.30 eV above the valence-band top and 3.16 eV below the conduction-band bottom.", "Counting from the valence-band top, the study from r²SCAN's energies, in HSE06's gap of 4.2 eV, has (+1/0) unsettled at 0.72 eV; (0/−1) at 1.69 eV. That puts (0/−1) 2.54 eV below HSE06's conduction-band bottom. That study's energy at a charge of 0 isn't plain r²SCAN's, whose self-interaction tends to spread a carrier. The trapped hole's energy is taken from its orbital, as calculated in the same structure without that carrier.", "At a charge of −1, it has 1 Mo at 1.79 Å, 1 Sb at 2.13 Å and 1 Y at 2.37 Å, where O had 1 Mo at 1.82 Å, 1 Sb at 2.27 Å and 1 Y at 2.36 Å. At a charge of 0, with one unpaired electron and 78% of the atoms' spin on one N, one Sb and one O, it has 1 Mo at 1.86 Å, 1 Sb at 2.07 Å and 1 Y at 2.48 Å, where O had 1 Mo at 1.82 Å, 1 Sb at 2.27 Å and 1 Y at 2.36 Å. At a charge of +1, it has 1 Mo at 1.94 Å, 1 Sb at 1.95 Å and 1 Y at 2.60 Å, where O had 1 Mo at 1.82 Å, 1 Sb at 2.27 Å and 1 Y at 2.36 Å.", "At a charge of −1, DD-RSH-CAM leaves a force of 1.1 eV/Å, net of any in the perfect cell, on an atom, so that state might gain up to some tenths of an eV by relaxing. With self-interaction taken out, the study in r²SCAN traps a hole 1.69 eV from the valence-band top, at a charge of 0. Methods can differ by half an eV or more on such a carrier, even on one structure.", "In the study in r²SCAN, the last hole at a charge of +1 is bound hardly more deeply, if at all, than one that traps itself in the perfect crystal, which gains 0.73 eV with its self-interaction avoided. So it may belong or pass to the host, and that charge may not be stable."]}, "run_times": {"this_property": ["Our DFT code, r²SCAN DFPT permittivity and Born charges with their ground state (52 atoms, 18 k-points, further k-points of its own for the field's response): 6 s on one H100 GPU.", "Our DFT code, RPA@r²SCAN dielectric matrix at one q-point with its ground state (52 atoms, 1 k-point, 3,383 empty bands, 100 eV screening cutoff): 3.4 min on 16 vCPUs (AMD EPYC).", "Our DFT code, DD-RSH-CAM single point (52 atoms, 8 k-points): 3.3 min on 32 vCPUs (AMD EPYC).", "Our DFT code, DD-RSH-CAM's screened stand-in single point with band energies (52 atoms, 8 k-points, bands at 2 k-points): 5.6 min on 32 vCPUs (AMD EPYC).", "Our DFT code, r²SCAN single point (52 atoms, 18 k-points): 14 s on 16 vCPUs (AMD EPYC).", "Our DFT code, HSE06 single point with band energies (52 atoms, 8 k-points, bands at 2 k-points): 4.5 min on 32 vCPUs (AMD EPYC).", "Our DFT code, r²SCAN single point with band energies (52 atoms, 3×3×3 k-mesh, bands at 4 k-points): 19 s on 16 vCPUs (AMD EPYC).", "Our DFT code, r²SCAN DFPT Γ-point phonons, permittivity and Born charges with their ground state (52 atoms, 18 k-points, further k-points of its own for the field's response): 5.3 min on 16 vCPUs (AMD EPYC).", "pydefect, finite-size charge corrections, 18 runs: 2 to 3 s each on 4 vCPUs (Intel Xeon), summing to 37 s.", "Its runs, timed or not, include those on the perfect crystal, and the semilocal search for the defect's structures."]}}